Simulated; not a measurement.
{"material": "amorphous Ta₅₂Ga₂₆Zn₂₂ oxide", "nominal_atomic_percent": {"Ga": 8.93, "O": 65.64, "Ta": 17.87, "Zn": 7.56}, "how_its_cells_were_made": "The learned potential PET-MAD-S 1.6 cooled 6 melts of about 97 atoms (starting temperature 3700 to 4300 K) at 82 to 95 K/ps, with its pressure corrected to DFT's, to 45% of their starting temperature, and then to 300 K in a few ps. VASP, in r²SCAN+rVV10 without spin, then relaxed each glass's atoms and volume at 0 K. Springs kept the hot anions from pairing. So fast a quench leaves more disorder than a real glass has, and the composition may really crystallise or unmix.", "cell": "Number 3 of 6. One cell's values scatter about the glass's.", "atoms_in_the_cell": {"Ga": 9, "O": 63, "Ta": 17, "Zn": 7}, "structure": {"method": "A learned potential's quench, last relaxed in r²SCAN+rVV10 by our DFT code.", "cubic_cell_side_angstrom": 11.022, "positions_angstrom": {"Ga": [[3.66, 6.5, 9.06], [4.64, 7.35, 6.17], [1.07, 2.57, 2.02], [8.42, 6.38, 2.39], [5.58, 4.79, 2.42], [5.93, 4.84, 7.4], [1.63, 2.85, 4.75], [1.11, 7.94, 9.13], [4.91, 4.46, 10.35]], "O": [[5.75, 2.89, 10.52], [4.31, 10.12, 10.4], [8.81, 7.9, 4.9], [1.6, 5.74, 2.02], [5.61, 5.44, 0.76], [7.08, 1.47, 7.71], [0.97, 4.27, 5.79], [7.8, 8.13, 2.52], [10.86, 1.18, 1.94], [2.36, 9.29, 9.37], [5.63, 10.32, 7.36], [7.84, 1.72, 5.21], [8.68, 1.78, 0.02], [9.17, 6.71, 0.68], [1.7, 10.3, 0.92], [4.03, 1.0, 8.58], [1.31, 7.69, 10.98], [4.62, 9.23, 1.65], [7.35, 10.84, 1.8], [10.89, 2.84, 9.44], [10.9, 8.25, 1.95], [9.69, 10.25, 0.7], [3.75, 7.91, 4.66], [1.0, 9.95, 3.7], [2.81, 10.28, 6.89], [9.12, 4.16, 4.78], [0.48, 3.59, 3.45], [2.59, 2.17, 3.05], [5.51, 3.12, 3.29], [1.81, 2.89, 0.42], [8.18, 2.44, 2.68], [5.46, 5.82, 9.1], [8.26, 8.23, 7.66], [1.06, 1.26, 5.48], [9.44, 10.5, 3.26], [4.92, 0.7, 2.03], [3.16, 4.89, 10.09], [6.78, 8.76, 0.02], [4.31, 8.08, 7.86], [6.35, 9.93, 4.43], [8.35, 10.25, 5.93], [0.3, 5.32, 10.58], [10.16, 5.88, 2.88], [9.99, 6.14, 6.15], [2.63, 8.12, 2.19], [7.67, 5.36, 7.59], [6.42, 0.38, 10.2], [9.5, 0.07, 8.35], [4.14, 5.58, 6.62], [7.26, 5.16, 3.08], [0.2, 9.71, 6.29], [6.32, 4.14, 5.6], [4.1, 5.43, 3.4], [5.11, 3.32, 8.02], [3.37, 10.87, 4.26], [6.4, 7.08, 5.81], [1.25, 6.56, 4.55], [1.98, 6.61, 8.25], [5.35, 1.18, 5.19], [3.96, 7.47, 10.62], [10.53, 8.51, 8.71], [2.11, 3.51, 8.17], [3.38, 2.81, 5.39]], "Ta": [[0.16, 10.09, 1.99], [4.29, 1.47, 3.56], [1.65, 10.58, 5.34], [8.87, 1.04, 1.65], [1.32, 3.83, 9.91], [7.54, 3.31, 4.33], [3.94, 9.96, 8.33], [5.89, 10.36, 0.69], [8.13, 9.35, 3.98], [3.0, 8.93, 0.39], [2.65, 6.71, 3.34], [8.15, 6.81, 6.51], [5.76, 1.72, 9.04], [10.74, 5.24, 4.68], [0.14, 6.51, 1.05], [9.7, 9.59, 7.41], [6.74, 0.33, 6.13]], "Zn": [[5.92, 7.1, 10.76], [8.65, 8.65, 0.59], [4.57, 9.4, 3.65], [9.61, 1.53, 9.44], [2.11, 5.12, 7.05], [4.48, 4.34, 5.03], [3.45, 2.46, 7.3]]}}, "density": {"method": "The volume that VASP's r²SCAN+rVV10 gave after the learned potential's quench.", "known_error": "It was 4% from the measured density (root mean square) in 45 oxide glasses and dense films.", "g_per_cm3": 6.41}, "thermal_conductivity": {"method": "Calculated by the harmonic theory of Allen and Feldman, in r²SCAN+rVV10 without spin, by our plane-wave PAW DFT code. That relaxed the cell's atoms again at its volume, to 0.003 eV/Å, and found its force constants by perturbation theory, at 500 eV and Γ. They were interpolated to 4×4×4 wavevectors, with the long-ranged forces of the Born charges. A mode's diffusivity sums its couplings to the others by the heat flux, and we gave that sum's delta function a Gaussian's standard deviation of 1.1 meV, which is four spacings of the lower half of the modes. The modes have Bose–Einstein statistics, and the structure is frozen at every temperature. Anharmonicity, the long free paths of sound waves, any electrons' heat and a film's interfaces are left out.", "known_error": "It usually reads low, and it failed its check on films. For about 55 bulk oxide glasses at room temperature, it gave a median 0.8 of the measured value, and 0.65 to 1.1 for eight in ten. About a quarter of those were measured as diffusivities, which we multiplied by our own heat capacities. For 19 oxide and nitride films the median was 0.8 too, but that range was 0.5 to 1.6, and it predicted the changes between one laboratory's films no better than assuming none. In–Zn and In–Ga–Zn oxides read 0.45 to 0.75, and no oxide of Hf or Zr could be checked. Other temperatures are nearly unchecked, and the cold values can be much lower still, as Si₃N₄'s was at 100 K.", "at_300_k_w_per_m_k": 0.662, "along_x_y_and_z_at_300_k_w_per_m_k": [0.682, 0.666, 0.639], "by_temperature_w_per_m_k": {"100 K": 0.36, "150 K": 0.476, "200 K": 0.558, "250 K": 0.618, "300 K": 0.662, "400 K": 0.721, "500 K": 0.755, "600 K": 0.776}}, "dielectric_response": {"method": "Perturbation theory in r²SCAN+rVV10 by our DFT code, on a shifted 2×2×2 mesh, with the ions' part from the harmonic modes at Γ. One soft mode can dominate that part in a cell.", "known_error": "These weren't themselves checked against measurements. In 356 oxide cells both constants were a median 2% above those of a method in VASP, whose static constant erred by about 25% against measured oxides. That one was 1.6 to 1.8 times too high for five of nine films with much La or Zr, and only 0.4 to 0.6 of the four highest measured constants, those of Nb₂O₅, SrTa₂O₆, LaLuO₃ and a bismuth borate.", "electronic_dielectric_constant": 3.84, "static_dielectric_constant": 15.1, "mean_born_charges_e": {"Ga": 3.09, "O": -2.3, "Ta": 5.99, "Zn": 2.23}}, "run_times": ["r²SCAN+rVV10 relaxation, perturbation theory with a field and Allen–Feldman sums in our DFT code (96 atoms): 550 s on 16 vCPUs (AMD EPYC)."]}